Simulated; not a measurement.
{"formula": "La4MgIn12", "space_group": "Im-3m", "property": "plasma frequency and Fermi velocity", "method": {"name": "r²SCAN", "program": "The DFT code and BoltzTraP2 26.3.1", "known_error": "In our tests on 28 metals, its plasma frequencies missed the measured ones by 13% in the median and were mostly too high, most of all in the magnets Fe and FeSn, at 1.7 and 2.6 times the measured."}, "notes": ["BoltzTraP2 interpolated the bands from 897 irreducible k-points. The sums over the Fermi surface are at 300 K, without spin–orbit coupling. The plasma frequency is Drude's, unscreened. All electrons are taken to have one mean free path λ, which isn't calculated. Correlations that make electrons heavier are left out."], "values": {"plasma_frequency_eV": 3.75, "rms_fermi_velocity_1e5_m_per_s": 4.92, "resistivity_times_mean_free_path_1e-16_ohm_m2": 20.2}, "structure": {"cell": {"a": 9.714}, "sites": [["La", "8c", 0.25, 0.25, 0.25], ["Mg", "2a", 0, 0, 0], ["In", "12d", 0.25, 0, 0.5], ["In", "12e", 0.3011, 0, 0]], "relaxed_in": "r²SCAN", "starting_structure": "a calculated one from the Alexandria database"}, "ground_state": {"method": "r²SCAN", "program": "dft", "energy_above_hull_meV_per_atom": 11, "magnetic_order": "none"}, "notes_on_the_results": {"notes": ["On their own k-mesh, these sums have 0.60 states per eV and atom at the Fermi level."]}, "run_times": {"this_property": ["r²SCAN single point with band energies (17 atoms, 5×5×5 k-mesh, bands at 16 k-points): 25 s on 4 vCPUs (AMD EPYC).", "r²SCAN single point with band energies, 10 runs (17 atoms, 5×5×5 k-mesh): from 12 s (bands at 29 k-points) to 1.8 min (bands at 897 k-points) on 16 vCPUs (AMD EPYC), summing to 8.0 min.", "BoltzTraP2, band interpolation and Boltzmann transport, 6 runs (17 atoms, 7 bands): from 4 s (16 irreducible k-points) to 21 s (897 irreducible k-points) on 4 vCPUs (AMD EPYC), summing to 55 s.", "Together these used 2.2 vCPU-hours."]}}